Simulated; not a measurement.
{"formula": "WAlB", "space_group": "Cmcm", "property": "surface energy and work function", "of": {"face": "(0 1 0)", "termination": "Al, with W at 1.53 Å beneath it as cut"}, "method": {"name": "r²SCAN on a slab", "program": "dft", "known_error": "In our r²SCAN tests, work functions were 0.2 eV too low on average and up to 0.7 (37 faces of 16 crystals), and five elements' mean surface energies within 21% of measurement; compounds' are untested."}, "notes": ["The surface stress is rough: in our test on one face of a metal, it went from 0.8 to 1.9 N/m with the mesh and the thickness.", "The cut breaks 40.2 Al–Al (2.63 Å) and 20.1 W–Al (2.92 Å) bonds per nm², for the two new faces together.", "The slab is bare and stoichiometric. A learned potential (PET-OMat) chose its cut and starting positions, from which r²SCAN relaxed it. A reconstruction may have been missed, and no other thickness was tried.", "The values leave out spin–orbit coupling."], "structure": {"cell": {"a": 3.203, "b": 13.916, "c": 3.105}, "sites": [["W", "4c", 0, 0.0902, 0.25], ["Al", "4c", 0, 0.3001, 0.25], ["B", "4c", 0, 0.4655, 0.25]], "relaxed_in": "r²SCAN", "starting_structure": "a calculated one from the Materials Project", "slab": {"atoms": 12, "thickness_A": 13.9, "surface_cell": {"a": 3.1, "b": 3.2, "gamma": 90.0}}}, "values": {"surface_energy_J_per_m2": 2.13, "work_function_eV": 3.37, "tensile_surface_stress_averaged_over_directions_N_per_m": 4.8, "outer_atoms_move_out_from_slab_middle_A": {"Al": 0.02}}, "ground_state": {"method": "r²SCAN", "program": "dft", "energy_above_hull_meV_per_atom": 0, "magnetic_order": "none"}, "run_times": {"this_property": ["The learned potential PET-OMat, first guess at the structure, which DFT may not use (6 atoms): 8 s on 4 vCPUs (AMD EPYC).", "The learned potential PET-OMat, screening and relaxations of candidate slabs, 3 runs (at most 112 atoms): from 30 s (1 face) to 3.1 min (14 faces) on 16 vCPUs, summing to 4.5 min.", "r²SCAN relaxation in a fixed cell, 4 runs (cell with vacuum): from 12 s (12 atoms, 144 k-points, 4 steps) to 2.9 min (60 atoms, 36 k-points, 8 steps) on 16 vCPUs (AMD EPYC), summing to 4.4 min.", "r²SCAN single point (12 atoms, 306 k-points, cell with vacuum): 28 s on 4 vCPUs (AMD EPYC).", "r²SCAN single point, 7 runs: from 10 s (6 atoms, 3,060 k-points) to 91 s (60 atoms, 72 k-points, cell with vacuum) on 16 vCPUs, summing to 4.1 min.", "Together these used 3.5 vCPU-hours.", "These runs were for 4 cuts of its faces together."]}}